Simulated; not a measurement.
{"formula": "Zn2TeF8", "space_group": "C2/m", "property": "phonon spectrum", "method": {"name": "harmonic phonons by finite displacements in r²SCAN", "program": "Our DFT code for the forces and phonopy 4.13 for the dynamical matrices, with our own scripts for the force constants, their interpolation and the sums", "known_error": "In our tests of r²SCAN, 11 of 136 crystals with a measured structure had an imaginary mode, and in 7 crystals whose lowest mode was at 20i to 73i cm⁻¹, VASP's lay within 9 cm⁻¹ of it. Those tests had phonopy's usual interpolation, and not this one, which hasn't been tested against measurement. It's least sure for the softest sound waves, which it can make too stiff or too soft, above all in layers, chains or molecules."}, "notes": ["The force constants are from frozen waves at 6 distinct wavevectors, on a superlattice that is at least 8 Å across.", "The LO–TO splitting is from Born charges and ε∞ found by perturbation theory in our DFT code with r²SCAN.", "The zone's boundary is listed only where a wave doubles the cell.", "A negative frequency is an imaginary one.", "Wavevectors q are in the reciprocal axes of the conventional cell.", "The values leave out spin–orbit coupling.", "The remaining notes are on the crystal's structure and ground state.", "The gap of a halide in r²SCAN is typically 25 to 35% too narrow, by our tests."], "caution": "Some of these results are doubtful; see the notes after them.", "structure": {"cell": {"a": 9.653, "b": 7.119, "c": 4.197, "beta": 91.54}, "sites": [["Zn", "4i", 0.3835, 0, 0.7388], ["Te", "2a", 0, 0, 0], ["F", "4i", 0.1802, 0, 0.739], ["F", "4i", 0.4073, 0, 0.2459], ["F", "8j", 0.1016, 0.215, 0.2476]], "relaxed_in": "r²SCAN", "starting_structure": "a calculated one from the Alexandria database"}, "values": {"has_imaginary_modes": true, "most_imaginary_frequency_cm-1": -194, "most_imaginary_at": "q = (1, 0, 0)", "highest_frequency_cm-1": 559, "optical_frequencies_at_gamma_cm-1": [-85, 72, 81, 106, 112, 122, 126, 127, 147, 168, 176, 181, 191, 202, 211, 217, 241, 268, 274, 290, 295, 302, 325, 333, 355, 356, 412, 415, 416, 557], "frequencies_at_zone_boundary_cm-1": {"q = (1, 0, 0)": [-194, -67, 40, 46, 67, 83, 101, 119, 121, 126, 143, 150, 161, 182, 184, 186, 196, 201, 253, 254, 258, 270, 284, 299, 301, 327, 350, 354, 387, 410, 488, 494, 547], "q = (1, 0, 1/2)": [-177, -58, 69, 92, 99, 118, 119, 120, 121, 128, 133, 164, 176, 177, 188, 188, 193, 203, 224, 225, 250, 271, 281, 285, 328, 330, 350, 356, 367, 418, 456, 488, 532], "q = (1/2, 1/2, 0)": [-151, 49, 58, 64, 72, 105, 109, 110, 116, 123, 132, 153, 164, 174, 184, 198, 218, 222, 239, 245, 261, 262, 269, 296, 303, 335, 338, 354, 372, 413, 469, 516, 558], "q = (1/2, 1/2, 1/2)": [-125, 35, 69, 89, 92, 98, 108, 129, 134, 138, 158, 170, 170, 175, 200, 201, 216, 222, 226, 231, 238, 238, 261, 275, 284, 310, 347, 357, 380, 417, 468, 477, 547], "q = (0, 0, 1/2)": [-81, 57, 64, 73, 93, 101, 102, 114, 124, 141, 150, 151, 178, 178, 187, 196, 203, 209, 213, 240, 264, 266, 268, 286, 308, 318, 327, 374, 380, 413, 414, 489, 551]}, "dispersion_cm-1": {"(ζ, 0, 0)": {"ζ = 0": [-73, 0, 0, 0, 72, 81, 106, 112, 126, 127, 132, 147, 168, 176, 181, 191, 202, 211, 217, 246, 269, 274, 290, 295, 319, 333, 355, 356, 412, 415, 416, 528, 557], "ζ = 1/2*": [-137, 20, 29, 38, 72, 84, 101, 103, 123, 123, 145, 149, 161, 171, 183, 193, 200, 202, 227, 256, 264, 276, 284, 299, 300, 337, 354, 368, 373, 411, 451, 522, 553], "ζ = 1": [-194, -67, 40, 46, 67, 83, 101, 119, 121, 126, 143, 150, 161, 182, 184, 186, 196, 201, 253, 254, 258, 270, 284, 299, 301, 327, 350, 354, 387, 410, 488, 494, 547]}, "(0, ζ, 0)": {"ζ = 0": [-85, 0, 0, 0, 72, 81, 108, 112, 122, 126, 127, 148, 168, 177, 191, 202, 211, 217, 241, 268, 271, 274, 290, 301, 302, 325, 333, 356, 412, 415, 416, 528, 557], "ζ = 1/2*": [-139, 43, 55, 60, 64, 104, 107, 115, 116, 131, 135, 156, 171, 176, 189, 208, 214, 229, 230, 250, 258, 264, 285, 298, 311, 331, 335, 347, 354, 399, 477, 516, 557], "ζ = 1": [-194, -67, 40, 46, 67, 83, 101, 119, 121, 126, 143, 150, 161, 182, 184, 186, 196, 201, 253, 254, 258, 270, 284, 299, 301, 327, 350, 354, 387, 410, 488, 494, 547]}, "(0, 0, ζ)": {"ζ = 0": [-85, 0, 0, 0, 72, 97, 106, 112, 126, 127, 130, 147, 168, 176, 181, 191, 202, 211, 217, 260, 274, 290, 295, 300, 302, 333, 355, 356, 373, 412, 415, 495, 557], "ζ = 1/4*": [-68, 41, 44, 59, 86, 94, 107, 122, 130, 131, 134, 160, 173, 177, 177, 192, 206, 225, 227, 232, 267, 272, 286, 294, 302, 331, 338, 350, 387, 409, 410, 491, 555], "ζ = 1/2": [-81, 57, 64, 73, 93, 101, 102, 114, 124, 141, 150, 151, 178, 178, 187, 196, 203, 209, 213, 240, 264, 266, 268, 286, 308, 318, 327, 374, 380, 413, 414, 489, 551]}}, "density_of_states": {"bin_width_cm-1": 40, "percent_of_modes": [1, 7, 11, 12, 12, 12, 9, 8, 7, 5, 3, 2, 3, 3], "percent_imaginary": 3.9}, "mean_frequency_cm-1": null, "zero_point_energy_meV_per_atom": null, "vibrational_entropy_J_per_K_mol_atoms": null, "isochoric_heat_capacity_J_per_K_mol_atoms": null}, "ground_state": {"method": "r²SCAN", "program": "our DFT code", "energy_above_hull_meV_per_atom": 130, "magnetic_order": "none"}, "notes_on_the_results": {"notes": ["For the interpolation, each force constant, apart from the dipoles' part, which is summed by Ewald's method, is shared among its pair's periodic images, with weights that fall as the seventh power of their distance, and the shares are then adjusted to meet Born and Huang's conditions of rotational invariance and zero stress. That leaves the modes at the superlattice's own wavevectors as they were calculated.", "There are imaginary modes at 6 of the 6 wavevectors that were calculated. The lowest calculated mode is 194i cm⁻¹ at the zone-boundary point q = (1, 0, 0). It has 88% of its kinetic energy on F. F moves furthest. So the crystal would distort at 0 K, unless zero-point motion prevents it. Heat can make such a structure stable, which harmonic phonons can't show.", "The optical frequencies at Γ are without the shift of the longitudinal modes, which takes none above the highest.", "The sums over the modes don't count as values, since they need every mode to be real. With every imaginary mode, which is 3.9% of all, taken as a real one of the same size, the sums over the zone give a mean frequency of 230 cm⁻¹, a zero-point energy of 42.8 meV per atom, and at 298 K an entropy of 28.3 and a heat capacity of 22.1 J/(K·mol of atoms).", "The dispersion's lines are in the reciprocal axes of the conventional cell, and run from Γ up to the wave that doubles the primitive cell. A point with * is interpolated, which is least sure for the lowest branches, and can make a real mode imaginary, or an imaginary one real. At ζ = 0 the longitudinal modes have their shift for that direction. On a superlattice under 10 Å across, a low mode with * can be off by half or more, as one was in our test of HfVGe."]}, "run_times": {"this_property": ["Our DFT code, r²SCAN single point, 23 runs (11 atoms, 128 k-points): 20 to 46 s each on 4 vCPUs (Intel Xeon), summing to 12 min.", "Our DFT code, r²SCAN single point, 69 runs (22 atoms): from 6 s to 26 s (both of those: 64 k-points) on 16 vCPUs, summing to 15 min.", "Our DFT code, r²SCAN DFPT permittivity and Born charges with their ground state (11 atoms, 72 k-points, further k-points of its own for the field's response): 28 s on 16 vCPUs (Intel Xeon).", "phonopy, phonon spectrum and thermal properties from given force constants (11 atoms): 4 s on 4 vCPUs (AMD EPYC).", "phonopy, phonon spectrum and thermal properties from given force constants (11 atoms): 15 s on 1 vCPU (Intel Xeon).", "phonopy, phonon density of states from given force constants (11 atoms): 5 s on 1 vCPU (Intel Xeon).", "phonopy, phonon dispersion from given force constants (11 atoms): 1 s on 1 vCPU (Intel Xeon).", "Together these used 4.9 vCPU-hours."]}}